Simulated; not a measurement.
{"title": "The residual resistivity of CuAl2 (θ phase) with Ag on sites of Al, 11.9 for each 100 of all its sites, which is 18% of its Al sites", "composition, at.%": {"Cu": 33.3, "Al": 54.8, "Ag": 11.9}, "the perfect crystal": "CuAl2 (θ phase), I4/mcm (140)", "series": ["The residual resistivity of CuAl2 (θ phase) with Ag on sites of Al", "The residual resistivity of CuAl2 (θ phase) with defects, about 12 for each 100 of all the crystal's sites", "The residual resistivity of aluminides with Ag on sites of Al, about 12 for each 100 of all the crystal's sites"], "method": "The Kubo–Greenwood formula, summed by our own script on the levels and velocities of plane-wave PAW DFT in VASP 6.6.1, in r²SCAN, PBEsol and LDA, all on structures that PBEsol relaxed at 400 eV on 2×2×2 k-points. Each method has one self-consistent run on each cell, on 8 other inequivalent k-points, at 400 eV, with a Gaussian smearing of 0.1 eV and the PBE PAW datasets Al, Cu and Ag. The runs have no spin, and no moments were tried. A periodic cell conducts perfectly by itself, so each one's conductivity, as a mean over directions, was summed with an added scattering rate η of 0.1 to 0.5 eV (a Lorentzian's half width), and fitted to 1/(ρ + aη) + cη. The result is the cells' mean ρ, and the extrapolation is our own. The atoms are at rest, so it leaves out phonons, as well as grain boundaries, surfaces, spin–orbit coupling and localisation beyond the cell.", "structures found by": "Three supercells of different shapes each had 70 Cu and 140 Al sites. In each, 25 random Al atoms were replaced by Ag. Each cell was shaken and relaxed on the learned potential PET-MAD, and PBEsol then relaxed its atoms and its cell. The disorder is frozen in, and wasn't annealed. We didn't calculate whether the crystal would hold so much, or would hold it in this form, so a real film may instead have other defects, clusters or a second phase.", "our tests": "We compared about 680 of our results with about 3 defects for each 100 sites, in PBEsol, with the dilute limit by another method and program, which they needn't match exactly. In hosts with ample carriers, about 530 defects with no spin gave a median of 0.99 times that limit, with four fifths between 0.78 and 1.22 times, and all between 0.3 and 2.5. Another 70 weak scatterers, whose limit is under 5 µΩ·cm, gave 0.8 to 2.3 times, and 34 that were run with spin 0.2 to 1.9. In semimetals and other hosts with few carriers, 46 gave 0.1 to 3.3 times. That leaves out the cases that we call unresolved and ten whose guests lay in another place, and no larger amount was compared. The functionals share these errors, so their spread is no bound on them.", "lab check": "This method narrowly passed its lab check on crystals. r²SCAN (or PBEsol, for three with moments) was off by a factor of 1.32 on average, where our limit for passing is 1.35, against the measured residual resistivities of 21 crystals with 2 to 26% of vacancies or solutes. It gave 0.6 to 1.3 times the measured value, but 3.5 times for one nitride whose perfect crystal is unstable. It put in the right order all ten pairs that differ only in amount, and whose measured values differ by over 20%. None had interstitials or exchanged atoms, and none was of NiAl, TiN, Ru, Mo, Rh or Ir.", "results": {"r²SCAN": {"the residual resistivity, in µΩ·cm": 31.7, "the same from each cell alone, µΩ·cm": [32.7, 30.1, 32.2], "the same from η of 0.2 to 0.6 eV, µΩ·cm": 32.8, "the same for the perfect crystal, which should give zero, µΩ·cm": 0.8, "states at the Fermi level, per eV and atom": 0.31, "the perfect crystal's states there": 0.29}, "PBEsol": {"the residual resistivity, in µΩ·cm": 28.5, "the same from each cell alone, µΩ·cm": [29.5, 26.8, 29.3], "the same from η of 0.2 to 0.6 eV, µΩ·cm": 29.6, "the same for the perfect crystal, which should give zero, µΩ·cm": 0.7, "states at the Fermi level, per eV and atom": 0.34, "the perfect crystal's states there": 0.31}, "LDA": {"the residual resistivity, in µΩ·cm": 27.8, "the same from each cell alone, µΩ·cm": [28.6, 26.1, 28.6], "the same from η of 0.2 to 0.6 eV, µΩ·cm": 28.8, "the same for the perfect crystal, which should give zero, µΩ·cm": 0.7, "states at the Fermi level, per eV and atom": 0.34, "the perfect crystal's states there": 0.31}}, "the methods' range, as % of their mean": 13, "the resistivity over the number of defects for each 100 of all the sites, µΩ·cm": {"r²SCAN": 2.7, "PBEsol": 2.4, "LDA": 2.3}, "each element's rough share of the states at the Fermi level within the atoms' spheres, in r²SCAN, %": {"Cu": 50, "Al": 34, "Ag": 16}, "the relaxed cells, in PBEsol": {"density, g/cm³": 5.55, "the perfect crystal's density, g/cm³": 4.49, "swelling over the perfect crystal with as many sites, % by volume (unsure by 0.5 points or more)": 0.8, "the largest principal strain of any cell against the perfect crystal, at equal volumes, % (unsure by up to 2 points)": 2.5, "rms move of the atoms from their sites, Å": 0.11, "shortest and typical distance from an atom of the first element to the nearest of the second, Å": {"Ag–Ag": [2.74, 2.93], "Ag–Cu": [2.58, 2.67], "Ag–Al": [2.61, 2.66], "Cu–Cu": [2.34, 2.36], "Cu–Al": [2.46, 2.52], "Al–Al": [2.67, 2.74]}}, "the first cell": {"vectors, Å": [[-12.088, -5.992, 4.672], [-6.141, 12.169, -4.683], [-3.017, -9.179, -11.905]], "atoms, Å": [["Al", -17.25, -1.99, -9.58], ["Al", -16.12, -7.03, -7.17], ["Al", -16.11, -4.98, -9.6], ["Al", -17.19, -4.0, -7.18], ["Al", -14.17, 1.08, -11.85], ["Al", -13.2, -4.09, -9.53], ["Al", -13.06, -2.09, -11.87], ["Al", -14.24, -0.88, -9.51], ["Al", -10.16, -1.08, -11.79], ["Al", -10.17, 0.95, -14.22], ["Al", -11.19, 2.09, -11.86], ["Al", -13.07, -10.05, -4.84], ["Al", -13.08, -8.12, -7.18], ["Al", -14.16, -6.95, -4.82], ["Al", -9.99, -7.04, -7.18], ["Al", -10.05, -5.13, -9.54], ["Al", -11.19, -3.96, -7.14], ["Al", -8.17, 0.81, -11.84], ["Al", -7.0, -3.98, -9.52], ["Al", -7.09, -2.08, -11.93], ["Al", -8.18, -1.03, -9.51], ["Al", -8.11, -5.13, -7.14], ["Al", -13.04, 2.21, -9.52], ["Al", -6.92, -8.11, -7.17], ["Al", -8.08, -6.98, -4.81], ["Al", -5.09, -2.09, -9.47], ["Al", -3.98, -5.19, -9.51], ["Al", -5.06, -4.01, -7.15], ["Al", -11.11, -8.16, -4.81], ["Al", -16.13, -0.88, -7.17], ["Al", -16.2, 1.04, -9.59], ["Al", -17.25, 2.18, -7.16], ["Al", -14.23, 1.05, -7.15], ["Al", -13.1, -1.97, -7.1], ["Al", -11.09, 4.09, -9.56], ["Al", -10.09, 0.91, -9.48], ["Al", -11.19, 2.18, -7.17], ["Al", -1.95, -5.03, -7.05], ["Al", -7.03, 2.04, -9.5], ["Al", -8.13, 5.08, -9.56], ["Al", -10.0, -6.99, -2.46], ["Al", -10.04, -5.09, -4.79], ["Al", -11.18, -3.96, -2.45], ["Al", -8.1, 1.01, -7.12], ["Al", -6.99, -4.01, -4.77], ["Al", -7.03, -2.12, -7.15], ["Al", -8.17, -1.0, -4.76], ["Al", -17.24, -1.98, -4.77], ["Al", -3.98, -0.92, -7.14], ["Al", -16.11, -5.03, -4.73], ["Al", -5.1, -2.08, -4.76], ["Al", -10.11, 5.1, -7.1], ["Al", -3.9, -5.12, -4.8], ["Al", -5.06, -3.98, -2.41], ["Al", -14.12, -4.99, -2.51], ["Al", -13.05, -8.09, -2.45], ["Al", -2.12, -0.94, -4.76], ["Al", -17.17, 4.15, -4.74], ["Al", -16.18, -0.98, -2.32], ["Al", -16.13, 1.07, -4.78], ["Al", -17.24, 2.14, -2.4], ["Al", -8.11, -5.1, -2.44], ["Al", -13.15, 2.16, -4.75], ["Al", -13.11, 4.09, -7.12], ["Al", -14.22, 5.18, -4.74], ["Al", -14.26, 0.95, -2.42], ["Al", -13.05, -3.96, -0.06], ["Al", -13.08, -2.02, -2.5], ["Al", -14.22, -0.94, -0.04], ["Al", -10.21, -1.1, -2.45], ["Al", -10.08, 0.99, -4.78], ["Al", -11.25, 2.18, -2.37], ["Al", -8.2, 7.03, -7.16], ["Al", -7.11, 1.98, -4.64], ["Al", -7.13, 4.11, -7.1], ["Al", -8.15, 5.05, -4.64], ["Al", -11.14, -2.01, 0.05], ["Al", -16.15, 5.14, -2.31], ["Al", -10.03, -5.1, -0.05], ["Al", -11.19, -3.94, 2.29], ["Al", -7.06, -3.99, -0.05], ["Al", -7.02, -2.08, -2.39], ["Al", -8.17, -0.96, -0.04], ["Al", -3.99, -0.98, -2.33], ["Al", -4.06, 1.01, -4.82], ["Al", -4.98, 1.92, -2.32], ["Al", -2.07, 0.99, -2.28], ["Al", -7.11, 8.09, -4.69], ["Al", -7.09, 10.06, -7.08], ["Al", -1.98, -1.07, -0.02], ["Al", -14.23, 7.11, -2.29], ["Al", -13.16, 2.0, -0.05], ["Al", -13.15, 4.17, -2.31], ["Al", -10.19, 5.07, -2.35], ["Al", -10.1, 7.01, -4.71], ["Al", -11.23, 8.24, -2.36], ["Al", -10.08, 0.99, -0.02], ["Al", -14.21, -7.0, -9.56], ["Al", -8.22, 6.99, -2.29], ["Al", -7.1, 2.05, -0.11], ["Al", -11.16, -4.09, -11.96], ["Al", -4.13, 5.06, -2.44], ["Al", -16.19, 1.02, 0.03], ["Al", -11.05, -8.08, -9.51], ["Al", -10.09, -11.19, -9.5], ["Al", -8.19, -5.16, -11.9], ["Al", -7.08, -10.2, -9.65], ["Al", -8.08, -7.08, -9.62], ["Al", -17.27, -8.17, -9.54], ["Al", -13.08, -1.98, 2.36], ["Al", -5.14, -4.0, -11.89], ["Al", -14.17, -11.08, -7.28], ["Al", -19.13, -4.03, -9.6], ["Al", -19.35, -1.97, -11.88], ["Al", -20.33, -1.03, -9.45], ["Cu", -18.08, -6.02, -8.37], ["Cu", -6.08, -0.05, -10.66], ["Cu", -15.13, -2.92, -10.7], ["Cu", -15.18, -2.92, -8.34], ["Cu", -12.18, -0.02, -13.05], ["Cu", -12.18, 0.07, -10.7], ["Cu", -15.14, -9.07, -6.0], ["Cu", -15.1, -9.05, -3.65], ["Cu", -12.06, -6.1, -8.35], ["Cu", -12.02, -6.13, -5.99], ["Cu", -9.08, -3.1, -10.7], ["Cu", -9.06, -3.14, -8.34], ["Cu", -8.98, -9.05, -6.0], ["Cu", -15.17, 3.1, -8.33], ["Cu", -6.09, -6.0, -8.34], ["Cu", -6.02, -6.03, -5.97], ["Cu", -18.19, 0.12, -8.34], ["Cu", -18.12, 0.11, -5.97], ["Cu", -15.28, -2.95, -5.98], ["Cu", -15.2, -2.97, -3.59], ["Cu", -12.24, 0.14, -8.34], ["Cu", -12.15, 0.23, -5.98], ["Cu", -9.12, 2.88, -10.66], ["Cu", -9.1, 3.05, -8.31], ["Cu", -12.07, -6.09, -3.61], ["Cu", -12.09, -6.03, -1.25], ["Cu", -9.02, -3.1, -5.97], ["Cu", -9.05, -3.08, -3.59], ["Cu", -6.1, -0.07, -8.31], ["Cu", -6.11, -0.07, -5.93], ["Cu", -6.0, -6.06, -3.61], ["Cu", -12.2, 6.2, -5.94], ["Cu", -3.07, -2.98, -5.96], ["Cu", -3.08, -2.99, -3.57], ["Cu", -6.07, 6.05, -8.27], ["Cu", -6.16, 6.12, -5.9], ["Cu", -15.18, 3.13, -5.96], ["Cu", -15.17, 3.11, -3.57], ["Cu", -15.04, -2.99, -1.23], ["Cu", -3.0, 2.97, -3.53], ["Cu", -12.14, 0.18, -3.57], ["Cu", -12.15, 0.0, -1.22], ["Cu", -9.07, 3.02, -5.94], ["Cu", -9.17, 3.03, -3.56], ["Cu", -12.11, -6.02, 1.12], ["Cu", -12.1, -6.03, 3.47], ["Cu", -9.11, -3.04, -1.22], ["Cu", -9.07, -3.08, 1.14], ["Cu", -6.03, -0.06, -3.57], ["Cu", -6.11, -0.02, -1.2], ["Cu", -9.09, 9.05, -5.9], ["Cu", -9.11, 9.05, -3.51], ["Cu", -15.13, 2.98, -1.22], ["Cu", -18.07, -6.13, -10.74], ["Cu", -12.21, 6.2, -3.54], ["Cu", -12.11, 6.23, -1.18], ["Cu", -12.19, 0.07, 1.16], ["Cu", -15.19, -9.04, -8.38], ["Cu", -9.2, 3.05, -1.18], ["Cu", -12.1, -6.11, -10.72], ["Cu", -6.18, 6.1, -3.52], ["Cu", -9.14, -3.08, -13.06], ["Cu", -12.22, -12.21, -8.41], ["Cu", -12.26, -12.16, -6.0], ["Cu", -9.18, -9.13, -10.74], ["Cu", -8.98, -9.07, -8.38], ["Cu", -3.09, 3.16, -1.18], ["Cu", -6.12, -5.98, -10.71], ["Cu", -9.15, 2.93, -15.38], ["Cu", -9.08, 2.82, -13.03], ["Ag", -5.22, -8.3, -9.45], ["Ag", -14.27, -5.15, -7.15], ["Ag", -11.35, -2.2, -9.45], ["Ag", -9.9, 5.18, -11.91], ["Ag", -13.03, -3.9, -4.85], ["Ag", -14.25, -0.84, -4.79], ["Ag", -9.96, -0.84, -7.26], ["Ag", -19.04, -2.1, -7.17], ["Ag", -11.12, -1.92, -4.88], ["Ag", -5.31, 2.19, -7.09], ["Ag", -19.06, 2.31, -4.72], ["Ag", -11.27, 4.02, -4.78], ["Ag", -8.35, 0.8, -2.38], ["Ag", -5.24, 3.87, -4.73], ["Ag", -17.41, -3.81, -11.91], ["Ag", -5.16, -2.15, -0.01], ["Ag", -14.43, -5.23, -11.87], ["Ag", -12.92, -9.93, -9.63], ["Ag", -6.89, 3.77, -2.33], ["Ag", -17.28, 3.95, -0.04], ["Ag", -8.26, -0.86, -14.21], ["Ag", -16.1, -0.75, -11.9], ["Ag", -11.21, -10.03, -7.22], ["Ag", -3.83, 0.82, 0.03], ["Ag", -3.97, -7.03, -11.83]]}, "run_times": ["relaxations with the learned potential PET-MAD, and not DFT, 4 runs (210 atoms): 32 to 43 s each on 4 vCPUs (AMD EPYC, Intel Xeon).", "PBEsol relaxation, in VASP, 4 runs (210 atoms): 405 to 13,596 s each on 32 vCPUs (AMD EPYC, Intel Xeon).", "r²SCAN single point with optical matrix elements, in VASP, 6 runs (210 atoms): 1,344 to 5,090 s each on 32 vCPUs (AMD EPYC, Intel Xeon).", "PBEsol single point with optical matrix elements, in VASP, 6 runs (210 atoms): 1,406 to 6,136 s each on 32 vCPUs (AMD EPYC, Intel Xeon).", "LDA single point with optical matrix elements, in VASP, 6 runs (210 atoms): 1,351 to 2,192 s each on 32 vCPUs (AMD EPYC, Intel Xeon)."]}